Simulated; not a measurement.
{"formula": "P2Te2O9", "space_group": "Cc", "property": "point defect", "of": {"defect": "N on O's site", "site": ["O", "4a", 0.4754, 0.1082, 0.3872]}, "method": {"name": "r²SCAN supercell at one k-point, searched from several starting structures in PBEsol, corrected for its size, and set against HSE06's band edges", "program": "VASP 6.6.1, with our DFT code for the band edges and the permittivity, and pydefect 0.10.1 for the correction", "known_error": "Twenty-four acceptors' levels were 0.26 eV from measured ones on average, and mostly too deep; formation energies were 0.5 eV off for Schottky and Frenkel pairs, nearly all in halides, and a like calculation of neutral oxygen vacancies was 0.8 eV off."}, "notes": ["N₂ and O₂ are taken as no richer than at 1000 K and 1 bar, and all else is at 0 K.", "The remaining notes are on the crystal's structure and ground state.", "The gap in r²SCAN is typically 20 to 30% too narrow, by our tests.", "With spin–orbit coupling a gap in r²SCAN is usually too narrow, so it needn't be nearer the real one than the gap without."], "caution": "Some of these results are doubtful; see the notes after them.", "structure": {"cell": {"a": 5.373, "b": 13.675, "c": 9.606, "beta": 103.4}, "sites": [["P", "4a", 0, 0.0971, 0], ["P", "4a", 0.0588, 0.1832, 0.5913], ["Te", "4a", 0.0252, 0.4697, 0.0574], ["Te", "4a", 0.256, 0.2104, 0.2947], ["O", "4a", 0.0051, 0.2039, 0.9519], ["O", "4a", 0.0103, 0.1909, 0.4268], ["O", "4a", 0.0411, 0.2831, 0.6618], ["O", "4a", 0.0736, 0.0934, 0.1651], ["O", "4a", 0.1932, 0.0352, 0.9415], ["O", "4a", 0.2297, 0.4455, 0.4416], ["O", "4a", 0.3296, 0.1407, 0.6469], ["O", "4a", 0.3566, 0.3842, 0.1314], ["O", "4a", 0.4754, 0.1082, 0.3872]], "relaxed_in": "r²SCAN", "starting_structure": "a measured one from the Crystallography Open Database"}, "values": {"host_band_gap_eV": 5.07, "stable_charges": null, "transition_levels": [{"charges": "+3/+1", "above_valence_band_eV": null, "below_conduction_band_eV": null}, {"charges": "+1/0", "above_valence_band_eV": null, "below_conduction_band_eV": null}, {"charges": "0/-1", "above_valence_band_eV": 1.8, "below_conduction_band_eV": 3.27}], "formation_energy_with_fermi_level_at_valence_band_top_eV": {"+3": 0.98, "+2": 2.1, "+1": null, "0": 3.36, "-1": 5.15}, "formation_energy_with_fermi_level_in_mid_gap_eV": 2.62, "growth_for_these_energies": {"favours_the_defect": "most", "chemical_potentials_from_elements_at_0_K_eV": {"N": -1.03, "O": -1.87}, "in_equilibrium_with": ["N₂ gas at 1000 K and 1 bar", "elemental Te", "solid P₂TeO₇ from our own calculations"]}, "unpaired_electrons": {"+3": 0, "+1": 0, "0": 1, "-1": 0}, "capture_of_a_carrier": {"charge_before": 0, "captures": "electron", "zero_phonon_line_eV": 3.27, "relaxation_energy_eV": 1.41, "mean_phonon_energy_meV": 57, "huang_rhys_factor": 24.6, "classical_barrier_to_nonradiative_capture_eV": 0.61, "emission_peak_if_radiative_eV": 1.86, "emission_width_at_300_K_eV": 0.75}}, "ground_state": {"method": "r²SCAN", "program": "our DFT code", "energy_above_hull_meV_per_atom": 0, "magnetic_order": "none"}, "notes_on_the_results": {"notes": ["Charges from +3 to −1 were calculated, in a supercell of 78 atoms whose images lie 10.6 Å apart. There, at one mean-value k-point, away from Γ, VASP relaxed 18 defect structures with PBEsol, and then, with r²SCAN, the best at each charge that the defect held. A relaxation stops, often at its first step in the second functional, once it is predicted to gain under 4 meV more in the first or 8 meV in the second, and that gain is counted. One that runs out of steps may have up to 50 meV left. The size correction (after Kumagai and Oba) uses a static permittivity of 12.9 to 19.0 by axis. Of three sites it is on the one that is lowest at a charge of −1, by 0.15 and 0.16 eV in PBEsol. Its other charges were started only there, and on another site its levels may differ. Of the nine sites that O has, only three were calculated.", "Aligned by the mean electrostatic potential, HSE06's valence-band top lies 0.60 eV below r²SCAN's, and its conduction-band bottom 0.32 eV above r²SCAN's, whose gap is 4.15 eV with the supercell's settings. These values leave out spin–orbit coupling, which narrows the ground state's gap by 0.14 eV. Unless it is said below, a deep level stays put while those edges move, so its depth changes by that edge's shift.", "At a charge of −1, it has 2 Te at 1.87 Å, where O had 2 Te at 1.91 Å. At a charge of 0, with one unpaired electron and 80% of the atoms' spin on one N, it has 2 Te at 2.02 Å, where O had 2 Te at 1.91 Å. At a charge of +3, it has 2 O at 1.43 to 1.51 Å and 1 Te at 2.10 Å, where O had 2 Te at 1.91 Å (of which 1 Te is now 3.89 Å away), and lies 1.5 Å off the site, and one Te atom has moved 1.0 Å away from the defect's site.", "At a charge of 0 the defect can capture an electron from the conduction-band bottom, which frees 3.27 eV. The atoms then move, by 3.2 amu^½ Å in mass-weighted distance, and give 1.41 eV to phonons, so the emission peaks at 1.86 eV. Of that relaxation, 0.40 eV is the correction for the cell's size, mostly for the ions' polarisation beyond it. The motion and its forces are only those within the cell. By the forces that set off that motion, the phonons' mean energy is 57 meV, and so the Huang–Rhys factor is 25. That makes the band 0.67 eV wide at half its height in the cold, and 0.75 eV at 300 K. The two states' parabolas cross 0.61 eV up, which is the classical barrier to capture without light. Any error in HSE06's gap passes into these energies. Stiff modes rule the phonons' mean energy, so the Huang–Rhys factor is a lower bound. The electron is taken from its band's edge, though by this method it first traps itself in this crystal, by 1.18 eV, which would lower the zero-phonon line by as much. In our tests in GaN, this method's emission peaks were 0.15 to 0.9 eV too low.", "The closed shell at a charge of +1 came out unstable beside a stable open one, from whose structure it wasn't started. So a lower form or spin of it may have been missed, and its energy and levels aren't settled.", "These numbers aren't settled, and are only for information. The charges that came out stable are +3, 0 and −1. With the Fermi level at the valence-band top, the formation energy came out at 3.74 eV at a charge of +1. Counted from the valence-band top, the runs put the level (+3/0) at 0.79 eV.", "Its structure at a charge of +1 isn't described here, and may differ by bonds that are broken or made. Only the nearest neighbours are listed, so longer bonds may be left out. HSE06 often makes so wide a gap too narrow, by a few tenths of an eV or, in the widest, by over 2 eV, so levels may lie further from one edge or both than is given, and one just inside the true gap may be missed. The edges' error also passes into the formation energies of charged states, and of those with a shallow or localised carrier."]}, "run_times": {"this_property": ["Our DFT code, r²SCAN single point (26 atoms, 30 k-points): 17 s on 4 vCPUs (AMD EPYC).", "Our DFT code, HSE06 single point with band energies (26 atoms, 20 k-points, bands at 2 k-points): 90 s on 16 vCPUs (AMD EPYC).", "Our DFT code, r²SCAN single point with band energies (26 atoms, 75 k-points, bands at 4 k-points): 15 s on 16 vCPUs (AMD EPYC).", "Our DFT code, r²SCAN DFPT Γ-point phonons, permittivity and Born charges with their ground state (26 atoms, 30 k-points, further k-points of its own for the field's response): 74 s on 16 vCPUs (AMD EPYC).", "pydefect, finite-size charge corrections, 21 runs: 2 to 3 s each on 4 vCPUs, summing to 47 s.", "Its runs, timed or not, include those on the perfect crystal, and any on an element, but not those behind its hull of competing phases."]}}